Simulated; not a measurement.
{"formula": "Mn3C", "space_group": "Cmcm", "property": "magnetic ordering temperature, exchange couplings and magnons", "method": {"name": "r²SCAN linear response, with a classical Monte Carlo", "program": "The DFT code and UppASD 6.0.2"}, "notes": ["The spins are turned slightly, with all the electrons free to relax, and the energy is mapped on E = −Σ J e·e over pairs of unit vectors, so a positive J favours parallel spins.", "The model leaves out anisotropy, which can hold a collinear order against a small gain.", "The Curie–Weiss temperature is much rougher than an ordering temperature, and can have the wrong sign where couplings compete.", "A coupling's neighbours are the number of such pairs that an atom of its first site has, on average.", "An element's sites are numbered as they come in the structure.", "The remaining notes are on the crystal's structure and ground state.", "r²SCAN can give a metal moments that are too large, or that the real one lacks, and can choose the wrong order.", "r²SCAN's large moments on Mn made several metals' volumes over 5% too large in our tests."], "caution": "Some of these results are doubtful; see the notes after them.", "structure": {"cell": {"a": 2.848, "b": 8.695, "c": 6.871}, "sites": [["Mn", "4c", 0, 0.0878, 0.25], ["Mn", "8f", 0, 0.3606, 0.0673], ["C", "4c", 0, 0.7589, 0.25]], "relaxed_in": "r²SCAN", "starting_structure": "a calculated one from the Alexandria database"}, "values": {"curie_temperature_K": null, "mean_field_temperature_K": null, "curie_weiss_temperature_K": -173, "model_keeps_the_order": false, "magnon_bandwidth_meV": null, "mean_spins_with_what_they_induce_μB": {"Mn1": 2.88, "Mn2": 2.81}, "chief_couplings": [{"pair": "Mn2–Mn2", "distance_Å": 2.51, "neighbours": 1, "spins": "opposed", "J_meV": 4.2}, {"pair": "Mn2–Mn2", "distance_Å": 2.57, "neighbours": 2, "spins": "opposed", "J_meV": -32.4}, {"pair": "Mn2–Mn2", "distance_Å": 2.59, "neighbours": 1, "spins": "opposed", "J_meV": -23.6}, {"pair": "Mn2–Mn2", "distance_Å": 2.85, "neighbours": 1, "spins": "parallel", "J_meV": -49.0}, {"pair": "Mn2–Mn2", "distance_Å": 2.85, "neighbours": 1, "spins": "parallel", "J_meV": -31.9}, {"pair": "Mn2–Mn2", "distance_Å": 4.19, "neighbours": 2, "spins": "parallel", "J_meV": 25.8}, {"pair": "Mn2–Mn2", "distance_Å": 4.19, "neighbours": 2, "spins": "parallel", "J_meV": 0.8}, {"pair": "Mn2–Mn2", "distance_Å": 4.2, "neighbours": 1, "spins": "parallel", "J_meV": 48.0}, {"pair": "Mn2–Mn2", "distance_Å": 4.2, "neighbours": 1, "spins": "parallel", "J_meV": -1.0}, {"pair": "Mn1–Mn2", "distance_Å": 2.64, "neighbours": 2, "spins": "opposed", "J_meV": -35.5}, {"pair": "Mn1–Mn2", "distance_Å": 2.64, "neighbours": 2, "spins": "parallel", "J_meV": 24.7}, {"pair": "Mn1–Mn2", "distance_Å": 2.68, "neighbours": 1, "spins": "parallel", "J_meV": 10.3}, {"pair": "Mn1–Mn2", "distance_Å": 2.68, "neighbours": 1, "spins": "opposed", "J_meV": -6.3}, {"pair": "Mn1–Mn2", "distance_Å": 2.74, "neighbours": 2, "spins": "opposed", "J_meV": -30.0}, {"pair": "Mn1–Mn2", "distance_Å": 2.74, "neighbours": 2, "spins": "parallel", "J_meV": -20.0}, {"pair": "Mn1–Mn2", "distance_Å": 3.91, "neighbours": 2, "spins": "parallel", "J_meV": 20.7}, {"pair": "Mn1–Mn2", "distance_Å": 3.91, "neighbours": 2, "spins": "opposed", "J_meV": -11.2}]}, "ground_state": {"method": "r²SCAN", "program": "dft", "energy_above_hull_meV_per_atom": 137, "magnetic_order": "ferrimagnetic"}, "notes_on_the_results": {"notes": ["In this calculation it is a metal.", "All of one atom's couplings add up to: Mn1 +114, Mn2 +34.2 meV. In such a sum each counts as positive where it favours this order. The model fades them out between 12 and 24 Å, and each sum is of the faded ones, though the chief couplings are given whole. Couplings that aren't listed change these sums markedly. Pairs that the crystal's symmetry relates have different couplings in this order, which no Heisenberg model on a rigid lattice would give. One cause may be that the order strains the cell, so that the pairs' lengths differ from those listed by up to 0.06 Å. The couplings are therefore averaged, and then add up to: Mn1 −84.6, Mn2 −65.3 meV. In the model, parallel spins lie 14 meV per spin below this order, with the structure held.", "Cooled in UppASD, the model ends in a spiral or canted state, 190 meV per spin below this order. In that state the Mn2–Mn2 pairs at 2.85 Å that are parallel in this order have a mean cosine of −0.81, and the Mn1–Mn1 pairs at 2.85 Å that are parallel in this order have a mean cosine of −0.81. That is for the averaged couplings. With those that were calculated, a small turn lowers this order's energy markedly, so a canted state or another order may lie lower.", "In a classical Monte Carlo (UppASD) the cooled state orders at 1070 K, against 1310 K in mean field. Since that state isn't the collinear order that was calculated, neither of its temperatures is given as a value. Couplings from small turns may not hold so far from the calculated order, so they suggest only that turning some spins would lower it. In a ferrimagnet the Curie–Weiss temperature describes only the susceptibility far above the transition, and says little about the transition itself.", "The response is on a k-mesh of 1,152 points, with a smearing of 0.1 eV.", "A metal's distant couplings converge slowly. In our test on 142 metals of up to 16 atoms, by the force theorem, a k-mesh 1.5 times as fine, with the couplings faded out by 36 Å, changed the mean-field temperature by a median 1%. It changed those stiffnesses and magnon speeds that we would give as values by a median 3%, and one in ten by over 14%, and it reversed the order's stability against small turns in 9 of the metals.", "The remaining notes are on the crystal's structure and ground state.", "A non-collinear magnetic order, of which none was calculated, is likely to be lower.", "In its magnetic order, a distortion shifts atoms by up to 0.07 Å, which is averaged out in the structure that is given."]}, "run_times": {"this_property": ["r²SCAN single point (8 atoms, 160 k-points, spin-polarised, light settings): 11 s on 4 vCPUs (AMD EPYC).", "r²SCAN single point with exchange couplings (8 atoms, 1,152 k-points, spin-polarised): 30 min on 16 vCPUs (Intel Xeon).", "UppASD, classical Heisenberg Monte Carlo temperature scan with the model's ground state (6 spins and 12,276 couplings per cell, supercells of some thousands of spins): 29 min on 4 vCPUs (AMD EPYC).", "Together these used 10 vCPU-hours."]}}